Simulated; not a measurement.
{"formula": "SrBiS3", "space_group": "P2_12_12_1", "property": "relaxed structure and formation energy", "method": {"name": "r²SCAN+rVV10", "program": "dft"}, "notes": ["A learned potential took the relaxation's first steps, and DFT finished it. No distortion of lower symmetry was looked for, except any that an order of spins or orbitals brings, so the crystal may be unstable against one.", "The values with spin–orbit coupling rest on a further run, with no atom moved. All the others leave it out. In our tests on four compounds of Pb, formation energies lay 0.12 eV per atom below measured enthalpies on average without the coupling, and 0.03 below with it.", "The hull is built from a list of measured and predicted phases of these elements, in the same method. Most of those were relaxed by a learned potential and then loosely by DFT, which in a few left the potential's cell as it was.", "Without spin–orbit coupling, which lowers free atoms of Tl, Pb, Bi and Po, the cohesive energy is too high.", "A label such as Sr1 counts that element's sites, in the structure's order.", "The formation energy is relative to fcc Sr (ferromagnetic in r²SCAN+rVV10, unlike the real metal; the moments lower that metal by about 8 meV per Sr atom), rhombohedral Bi and orthorhombic S₈.", "Our list of phases has no other structure of this formula, so none was compared.", "Its band edges weren't searched for again with spin–orbit coupling, so its gap with that may be too wide. Its two gaps alone don't show whether spin–orbit coupling has inverted the bands.", "Without spin–orbit coupling, the gap in r²SCAN+rVV10 of a compound of Pb, Bi or Po can be far wider than the real one, as it is in PbTe and Bi₂Te₃.", "With spin–orbit coupling a gap in r²SCAN+rVV10 is usually too narrow, unless the bands are inverted, so it needn't be nearer the real one than the gap without."], "values": {"formation_energy_eV_per_atom": -1.249, "energy_above_hull_meV_per_atom": 0, "cohesive_energy_eV_per_atom": 3.99, "band_gap_eV": 0.99, "gap_is_direct": true, "least_direct_gap_eV": 0.99, "density_g_per_cm3": 5.22, "volume_Å3_per_atom": 25.0, "magnetic_order": "none", "formation_energy_with_spin_orbit_eV_per_atom": -1.19, "band_gap_with_spin_orbit_eV": 0.7, "least_direct_gap_with_spin_orbit_eV": 0.7, "dimensions_of_bonding": 3, "is_polar": false, "nearest_neighbours_Å": {"S–S": 2.09, "Bi–S": 2.52, "Sr–S": 2.93}, "neighbours": {"Sr1": "9 S (8 at 2.93 to 3.22 and 1 at 3.65 Å)", "Sr2": "8 S at 3.02 to 3.57 Å [1 more S at 3.87 Å]", "Sr3 and Sr4": "9 S at 2.97 to 3.45 Å", "Bi1": "6 S (5 at 2.57 to 2.95 and 1 at 3.33 Å)", "Bi2": "6 S at 2.61 to 3.06 Å [BiS₆ octahedron, uneven bonds, angles 84 to 97°]", "Bi3": "6 S at 2.54 to 3.34 Å", "Bi4": "6 S (3 at 2.52 to 2.69 and 3 at 3.05 to 3.31 Å)", "S1": "2 S at 2.09 and 2.11 Å (109° apart) and 4 Sr (1 at 2.93, 2 at 3.25 and 1 at 3.65 Å)", "S2": "2 Bi at 2.65 and 2.79 Å (97° apart) and 3 Sr (1 at 3.17, 1 at 3.24 and 1 at 3.57 Å)", "S3": "5 Bi at 2.73 to 3.31 Å and 1 Sr at 3.35 Å", "S4 and S7": "5 Bi at 2.72 to 3.34 Å and 1 Sr at 3.14 to 3.45 Å", "S5, S6, S9 and S10": "1 Bi at 2.52 to 2.61 Å and 4 Sr at 2.95 to 3.12 Å", "S8": "3 Bi (1 at 2.67, 1 at 2.69 and 1 at 3.02 Å, the nearest two 99° apart) and 2 Sr at 3.20 and 3.32 Å", "S11": "1 S at 2.11 Å and 4 Sr (1 at 3.04, 2 at 3.17 and 1 at 3.22 Å)", "S12": "1 S at 2.09 Å and 3 Sr (1 at 3.00, 1 at 3.09 and 1 at 3.12 Å)"}, "lowest_mixture_of_other_formulas": [{"formula": "Sr4Bi6S13", "space_group": "P2_1/m", "share_of_atoms": 0.767, "formation_energy_eV_per_atom": -1.178, "structure_is_by_analogy": true}, {"formula": "SrS", "space_group": "Fm-3m", "share_of_atoms": 0.133, "formation_energy_eV_per_atom": -2.489, "structure_is_from": "the Materials Project"}, {"formula": "S", "share_of_atoms": 0.1}], "energy_above_that_mixture_meV_per_atom": -13}, "structure": {"cell": {"a": 4.084, "b": 15.244, "c": 32.129}, "sites": [["Sr", "4a", 0.1971, 0.0312, 0.0776], ["Sr", "4a", 0.2282, 0.9597, 0.2097], ["Sr", "4a", 0.2339, 0.121, 0.9546], ["Sr", "4a", 0.2517, 0.8112, 0.3276], ["Bi", "4a", 0.2271, 0.6997, 0.889], ["Bi", "4a", 0.229, 0.8013, 0.7715], ["Bi", "4a", 0.2307, 0.6279, 0.0147], ["Bi", "4a", 0.2332, 0.5504, 0.1391], ["S", "4a", 0.0547, 0.3048, 0.9087], ["S", "4a", 0.2049, 0.6351, 0.2756], ["S", "4a", 0.2075, 0.7594, 0.1665], ["S", "4a", 0.2073, 0.8344, 0.0494], ["S", "4a", 0.2142, 0.5411, 0.862], ["S", "4a", 0.217, 0.4691, 0.991], ["S", "4a", 0.2189, 0.9014, 0.9292], ["S", "4a", 0.2304, 0.9824, 0.8093], ["S", "4a", 0.2318, 0.3939, 0.1137], ["S", "4a", 0.2392, 0.6437, 0.7397], ["S", "4a", 0.242, 0.7738, 0.5395], ["S", "4a", 0.2462, 0.8288, 0.6428]], "relaxed_in": "r²SCAN+rVV10", "before_relaxation": {"source": "a guess, made by putting other elements into another crystal's structure, and relaxing or resizing it with learned potentials", "space_group": "P2_12_12_1", "cell": {"a": 4.113, "b": 15.387, "c": 32.278}, "sites": [["Sr", "4a", 0.1972, 0.0325, 0.0778], ["Sr", "4a", 0.2255, 0.9587, 0.2099], ["Sr", "4a", 0.2375, 0.1223, 0.9548], ["Sr", "4a", 0.2474, 0.8105, 0.3274], ["Bi", "4a", 0.2255, 0.6981, 0.8896], ["Bi", "4a", 0.228, 0.8017, 0.7723], ["Bi", "4a", 0.2296, 0.6258, 0.0147], ["Bi", "4a", 0.2318, 0.5486, 0.1387], ["S", "4a", 0.0517, 0.3049, 0.9087], ["S", "4a", 0.2033, 0.6359, 0.2746], ["S", "4a", 0.2067, 0.7602, 0.1655], ["S", "4a", 0.2089, 0.8359, 0.0492], ["S", "4a", 0.2137, 0.5412, 0.8619], ["S", "4a", 0.2186, 0.4687, 0.9909], ["S", "4a", 0.2203, 0.9025, 0.9293], ["S", "4a", 0.2303, 0.9837, 0.8097], ["S", "4a", 0.2353, 0.3934, 0.1137], ["S", "4a", 0.2353, 0.6449, 0.7404], ["S", "4a", 0.2403, 0.7736, 0.5395], ["S", "4a", 0.2431, 0.8282, 0.6428]]}}, "notes_on_the_results": {"notes": ["Its formula gives only the ratio of its atoms. Judged by their distances, some form S3 groups.", "Through its 8 to 9 S, each Sr shares faces with 3 to 4 Sr and 0 to 1 Bi, edges with 1 to 5 Sr and 4 Bi, and corners with 4 to 6 Sr and 1 to 5 Bi. Through their 6 S, Bi1 and Bi3 each share edges with 4 Sr and 8 Bi, and corners with 1 Sr and 4 Bi (Bi–S–Bi 172 to 179°). Through its 6 S, Bi2 shares a face with 1 Sr, edges with 4 Sr and 5 Bi, and corners with 3 Sr and 2 Bi (Bi–S–Bi 172 to 176°). Through its 6 S, Bi4 shares edges with 4 Sr and 7 Bi, and corners with 3 Sr and 2 Bi (Bi–S–Bi 172 to 174°).", "The relaxed crystal is itself among the listed phases, one built by analogy with a form of SrBiSe₃.", "No moments survive from a start with parallel spins.", "The band gap is direct, at Γ."], "on_the_method": {"known_error": "On compounds with a large volume per atom in our tests, it missed measured formation enthalpies by 0.06 eV per atom and volumes by 1.7% on average. Its competing phases and elements may have used any of our builds. Put on one zero, their energies agreed within 0.13 meV per atom in nine of ten, but about one magnetic run in fifty ended in another state."}}, "run_times": {"relaxation_and_ground_state": ["The learned potential PET-MAD, first guess at the structure, which DFT may not use (80 atoms): 18 s on 4 vCPUs (Intel Xeon).", "r²SCAN+rVV10 single point, 3 runs (80 atoms): from 66 s (10 k-points) to 1.8 min (8 k-points, spin-polarised) on 16 vCPUs (Intel Xeon), summing to 4.3 min.", "r²SCAN+rVV10 relaxation (80 atoms, 12 k-points, 7 steps): 2.6 min on 16 vCPUs (Intel Xeon).", "r²SCAN+rVV10 single point with band energies, 2 runs (80 atoms, 16 k-points): 94 s (bands at 8 k-points) and 3.9 min (bands at 36 k-points) on 16 vCPUs (Intel Xeon).", "r²SCAN+rVV10+SOC single point with band energies (80 atoms, 10 k-points, bands at 10 k-points): 8.7 min on 16 vCPUs (Intel Xeon).", "Together these used 5.6 vCPU-hours."]}}